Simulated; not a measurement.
{"formula": "LaCu2GeP", "space_group": "P4/nmm", "property": "relaxed structure and formation energy", "method": {"name": "r²SCAN", "program": "dft", "known_error": "On compounds other than oxides and halides in our tests, it missed measured formation enthalpies by 0.06 eV per atom and volumes by 1.6% on average. Its competing phases and elements may have used any of our builds. Put on one zero, their energies agreed within 0.13 meV per atom in nine of ten, but about one magnetic run in fifty ended in another state."}, "notes": ["A learned potential took the relaxation's first steps, and DFT finished it. No distortion of lower symmetry was looked for, except any that an order of spins or orbitals brings, so the crystal may be unstable against one.", "The hull is built from a list of measured and predicted phases of these elements, in the same method. Most of those were relaxed by a learned potential and then loosely by DFT, which in a few left the potential's cell as it was.", "In our tests the cohesive energies of 22 transition metals missed by 0.4 eV per atom on average, and a compound carries its elements' errors in proportion.", "The states at the Fermi level are averaged over about 0.1 eV.", "A label such as Cu1 counts that element's sites, in the structure's order.", "Our list of phases has no other structure of this formula, so none was compared."], "values": {"formation_energy_eV_per_atom": -0.747, "energy_above_hull_meV_per_atom": 0, "cohesive_energy_eV_per_atom": 4.54, "band_gap_eV": 0.0, "states_at_fermi_level_per_eV_per_atom": 0.1, "unenhanced_sommerfeld_coefficient_mJ_per_K2_per_mol_of_atoms": 0.24, "density_g_per_cm3": 7.13, "volume_Å3_per_atom": 17.22, "magnetic_order": "none", "dimensions_of_bonding": 3, "is_polar": false, "nearest_neighbours_Å": {"Cu–P": 2.32, "Cu–Ge": 2.48, "La–P": 3.15}, "neighbours": {"La": "4 P at 3.15 Å, 8 Cu at 3.18 Å and 4 Ge at 3.30 Å [1 more P at 3.70 Å]", "Cu1": "4 P at 2.45 Å, 4 Cu at 2.94 Å and 4 La at 3.18 Å [CuP₄ tetrahedron, angles 106 to 116°]", "Cu2": "1 P at 2.32 Å, 4 Ge at 2.48 Å and 4 La at 3.18 Å", "Ge": "4 Cu at 2.48 Å, 4 Ge at 2.94 Å and 4 La at 3.30 Å [distorted cuboctahedron]", "P": "5 Cu (1 at 2.32 and 4 at 2.45 Å) and 4 La at 3.15 Å"}, "lowest_mixture_of_other_formulas": [{"formula": "LaCu9Ge4", "space_group": "I4/mcm", "share_of_atoms": 0.431, "formation_energy_eV_per_atom": -0.221, "structure_is_by_analogy": true}, {"formula": "LaP", "space_group": "Fm-3m", "share_of_atoms": 0.277, "formation_energy_eV_per_atom": -1.823, "structure_is_from": "the Materials Project"}, {"formula": "LaCu4P2", "space_group": "Pnnm", "share_of_atoms": 0.215, "formation_energy_eV_per_atom": -0.604, "structure_is_from": "the Materials Project"}, {"formula": "Ge", "share_of_atoms": 0.077}], "energy_above_that_mixture_meV_per_atom": -17}, "structure": {"origin_choice": 2, "cell": {"a": 4.164, "c": 9.934}, "sites": [["La", "2c", 0.25, 0.25, 0.2425], ["Cu", "2a", 0.75, 0.25, 0], ["Cu", "2c", 0.25, 0.25, 0.6364], ["Ge", "2b", 0.75, 0.25, 0.5], ["P", "2c", 0.25, 0.25, 0.8703]], "relaxed_in": "r²SCAN", "before_relaxation": {"source": "a guess, made by putting other elements into another crystal's structure, and relaxing or resizing it with learned potentials", "space_group": "P4/nmm", "origin_choice": 2, "cell": {"a": 4.167, "c": 9.881}, "sites": [["La", "2c", 0.25, 0.25, 0.2455], ["Cu", "2a", 0.75, 0.25, 0], ["Cu", "2c", 0.25, 0.25, 0.6332], ["Ge", "2b", 0.75, 0.25, 0.5], ["P", "2c", 0.25, 0.25, 0.868]]}}, "notes_on_the_results": {"notes": ["Through its 4 P, La shares edges with 4 La and 4 Cu, and corners with 4 La (La–P–La 138°) and 12 Cu. Through its 4 P, Cu1 shares edges with 4 La and 4 Cu, and corners with 8 La and 8 Cu (Cu–P–Cu 116 to 122°). Through its 1 P, Cu2 shares corners with 4 La and 4 Cu (Cu–P–Cu 122°). That count leaves out Ge.", "The formation energy is relative to double hcp La, fcc Cu, diamond Ge and black P (measured enthalpies usually start from red P or else from white P, which lies higher).", "The relaxed crystal is itself among the listed phases, one built by analogy with a form of LaNi₂GeP.", "No lower state came from starting with parallel spins.", "It has no gap, as the valence and conduction bands overlap, by at least 0.57 eV."]}, "run_times": {"relaxation_and_ground_state": ["The learned potential PET-MAD, first guess at the structure, which DFT may not use (10 atoms): 14 s on 4 vCPUs (AMD EPYC).", "r²SCAN single point, 5 runs (10 atoms): from 9 s (196 k-points, light settings) to 24 s (576 k-points) on 4 vCPUs (AMD EPYC), summing to 74 s.", "r²SCAN relaxation, 2 runs (10 atoms): 9 s (256 k-points, 5 steps) and 13 s (576 k-points, 4 steps) on 16 vCPUs (AMD EPYC).", "r²SCAN single point with band energies, 2 runs (10 atoms, 256 k-points): 9 s (bands at 144 k-points) and 15 s (bands at 414 k-points) on 16 vCPUs (AMD EPYC).", "r²SCAN single point with band energies, 2 runs (10 atoms, 256 k-points): 15 s (bands at 10 k-points) and 20 s (bands at 44 k-points) on 4 vCPUs (AMD EPYC).", "Together these used 20 vCPU-minutes."]}}